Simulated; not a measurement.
{"formula": "Ag2Sc2NpSe6", "space_group": "C2/m", "property": "magnetic ground state among collinear orders", "method": {"name": "r²SCAN+rVV10", "program": "dft", "known_error": "On compounds of Ce, Yb and the actinides in our tests, it told rightly whether a magnet has a net moment or is an antiferromagnet in 29 of 41, and gave moments to 30 of 43 that have no magnetic order."}, "notes": ["The moments are spins alone, and a site's is that within a sphere whose radius is about 0.4 of its atom's shortest bond.", "A label such as Se1 counts that element's sites, in the structure's order.", "The values with spin–orbit coupling rest on a further run, with no atom moved and the spins started along c. All the others leave it out. A small change in an actinide's spin doesn't show that the coupling matters little.", "A partly filled 5f shell has several states in r²SCAN, and a calculation can end in one that is up to 0.1 eV per atom above the lowest, with another gap and another ranking of the magnetic orders.", "The moments on neptunium are the spins alone, without the orbital moment, which opposes the spin and is usually as large or larger. The real moments on neptunium, and their order, may be quite different, or they may vanish.", "r²SCAN puts the filled 5f levels of neptunium too high and the empty ones too low, so the real gap may be much wider than r²SCAN's."], "caution": "Some of these results are doubtful; see the notes after them.", "values": {"magnetic_order": "antiferromagnetic", "kind_of_order_is_decided_in_this_method": true, "net_moment_μB_per_formula_unit": 0.0, "site_moments_μB": {"Np": [3.07, -3.07], "Se1": [0.03, -0.03], "Se2": [0.03, -0.03]}, "with_spin_orbit": {"sizes_of_spin_moments_μB": {"Np": 2.9}}, "without_it_on_the_same_k_points": {"sizes_of_spin_moments_μB": {"Np": 3.07}}, "list_of_orders": [{"order": "the ground state's order (spins opposed in all of the Np–Np pairs at 6.69 Å, none at 6.85 Å and all at 6.90 Å)", "energy_meV_per_magnetic_atom": -1.9}, {"order": "spins opposed in all of the Np–Np pairs at 6.69 Å, all at 6.85 Å and half at 6.90 Å", "energy_meV_per_magnetic_atom": -1.9}, {"order": "spins opposed in none of the Np–Np pairs at 6.69 Å, all at 6.85 Å and half at 6.90 Å", "energy_meV_per_magnetic_atom": -1.5}, {"order": "spins opposed in none of the Np–Np pairs at 6.69 Å, none at 6.85 Å and all at 6.90 Å", "energy_meV_per_magnetic_atom": -1.3}, {"order": "parallel spins", "energy_meV_per_magnetic_atom": 0}]}, "structure": {"cell": {"a": 6.849, "b": 11.987, "c": 6.685, "beta": 102.45}, "sites": [["Ag", "4g", 0, 0.1229, 0], ["Sc", "4h", 0, 0.3325, 0.5], ["Np", "2c", 0, 0, 0.5], ["Se", "4i", 0.2995, 0, 0.2676], ["Se", "8j", 0.2218, 0.1739, 0.7327]], "relaxed_in": "r²SCAN+rVV10", "starting_structure": "a calculated one from the Alexandria database"}, "ground_state": {"method": "r²SCAN+rVV10", "program": "dft", "energy_above_hull_meV_per_atom": 39}, "notes_on_the_results": {"notes": ["By their coarse meshes of k-points, the list's energies can be several meV off.", "Spins are opposed in all of the Np–Np pairs at 6.69 Å and in none at 6.85 Å. With its spins parallel, the net moment is 3.00 μB per formula unit, which counts the spin outside the spheres too.", "This is the lowest state found from six collinear starts. The list's distances and energies, per Np, are from rougher runs with fewer k-points, on the structure relaxed from parallel spins. With the full k-points, and relaxed only where that promised a gain, this state lies 1.2 meV per Np below parallel spins. Relaxing this order promised next to no gain, so its structure is the one to which the parallel start relaxed. The list leaves out further states, from −0.1 up."]}}